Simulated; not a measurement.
{"material": "amorphous P₀.₇Ga₀.₃O₁.₈₉N₀.₂₁ on 4H-SiC", "family": "amorphous insulators on GaN and silicon carbide", "design": {"channel": "4H-SiC", "host": "P", "guest": "Ga", "share": 0.3, "nitrogen": 0.1}, "what": "one periodic stack of amorphous P₀.₇Ga₀.₃O₁.₈₉N₀.₂₁ and 4H-SiC(0001), with two interfaces", "formula": "Ga10C120H24N8O75P24Si120", "method": "Quenched from the melt with the learned potential PET-MAD, and partly relaxed in r²SCAN with the channel's inner planes held. The barriers use this stack's line-up, HSE06 edges for the channel, and dielectric-dependent PBE0 edges for the vibrating glass. The channel is two mirrored halves, whose backs are capped with hydrogen and face each other across a gap.", "check_against_measurements": {"summary": "Barriers for holes were compared with 18 photoemission values from three groups, mostly of simple oxides on GaN. A change of insulator within one group's values was 0.63 eV off, against 1.03 eV for predicting no change, but among the metal oxides alone it was hardly better than predicting no change. Barriers for electrons failed the same check (1.6 eV off, no better than no change), and oxynitrides, the interface's own dipole and the other properties are unchecked.", "properties": {"barrier for holes": {"bar": "missed, with an error in a change of 0.63 eV, where 0.5 was allowed and predicting no change gives 1.03", "least_change_taken_as_resolved": "0.65 eV"}}, "failed": {"barrier for electrons": "an error in a change of 1.63 eV, against a bar of 0.50 and 1.60 for predicting no change"}}, "known_limit": "Against 12 measured cases on GaN and SiC, ten of this method's conduction edges were within about 0.8 eV, as often high as low. MgO's was about 3 eV too low, and that of an oxide of Al and Ti 1.5 eV too high. So a change in the barrier for electrons between insulators was no better than predicting none.", "caveats": ["By our own rule, a cell is partly crystallised if its cations' strongest Bragg peak is over half a perfect crystal's. Glassy ones have 0.15 to 0.4 of it, and some lie between.", "The hybrid's gaps of these glasses can miss those of real films by about 2 eV either way. Silica's is 9.9 eV against a measured 8.9 (Afanas'ev and Stesmans, 2000), and MgO's barriers on GaN are 2.3 eV for holes and 0.1 for electrons, against a measured 1.2 and 2.8 (Supardan and colleagues, 2019)."], "quench_ps": 13.8, "partly_crystallised": false, "strongest_bragg_peak_of_the_cations": 0.227, "barriers_ev": {"electrons": 3.13, "holes": 1.658}, "r2scan_gap_at_one_k_point_ev": 1.896, "largest_force_left_ev_angstrom": 0.109, "structure_from_learned_potential": {"lattice_angstrom": [[9.228, 5.328, 0.0], [-9.228, 5.328, 0.0], [0.0, 0.0, 46.513]], "sites_fractional": [["Si", 0.0091, 0.4989, 0.5915], ["Si", 0.167, 0.8371, 0.5888], ["Si", 0.005, 0.0037, 0.5876], ["Si", 0.1625, 0.3339, 0.5888], ["Si", 0.3416, 0.6719, 0.5909], ["Si", 0.3334, 0.1676, 0.5882], ["Si", 0.4905, 0.4972, 0.5904], ["Si", 0.6757, 0.8342, 0.5905], ["Si", 0.5041, 0.007, 0.5889], ["Si", 0.6675, 0.3344, 0.587], ["Si", 0.8296, 0.6659, 0.5893], ["Si", 0.8277, 0.1666, 0.5895], ["C", 0.1703, 0.6702, 0.5778], ["C", 0.3344, 0.0009, 0.5754], ["C", 0.1693, 0.171, 0.5751], ["C", 0.3287, 0.501, 0.5754], ["C", 0.5083, 0.8396, 0.5774], ["C", 0.4994, 0.3347, 0.5761], ["C", 0.6631, 0.6639, 0.576], ["C", 0.837, 0.0027, 0.5765], ["C", 0.6657, 0.1687, 0.5735], ["C", 0.8397, 0.5027, 0.5776], ["C", 0.9984, 0.8328, 0.5755], ["C", 0.9971, 0.3323, 0.5756], ["Si", 0.1672, 0.6669, 0.5359], ["Si", 0.3338, 0.0001, 0.5348], ["Si", 0.1672, 0.168, 0.5346], ["Si", 0.3323, 0.5003, 0.5352], ["Si", 0.502, 0.8345, 0.5358], ["Si", 0.4994, 0.3334, 0.5351], ["Si", 0.6655, 0.6662, 0.5353], ["Si", 0.8336, 0.0003, 0.5353], ["Si", 0.6664, 0.1666, 0.5341], ["Si", 0.8353, 0.5007, 0.5356], ["Si", 0.9993, 0.8328, 0.5348], ["Si", 0.9993, 0.3335, 0.5351], ["C", 0.1667, 0.5, 0.5216], ["C", 0.3333, 0.8333, 0.5216], ["C", 0.1667, 1.0, 0.5216], ["C", 0.3333, 0.3333, 0.5216], ["C", 0.5, 0.6667, 0.5216], ["C", 0.5, 0.1667, 0.5216], ["C", 0.6667, 0.5, 0.5216], ["C", 0.8333, 0.8333, 0.5216], ["C", 0.6667, 1.0, 0.5216], ["C", 0.8333, 0.3333, 0.5216], ["C", 0.0, 0.6667, 0.5216], ["C", 0.0, 0.1667, 0.5216], ["Si", 0.1667, 0.5, 0.4809], ["Si", 0.3333, 0.8333, 0.4809], ["Si", 0.1667, 1.0, 0.4809], ["Si", 0.3333, 0.3333, 0.4809], ["Si", 0.5, 0.6667, 0.4809], ["Si", 0.5, 0.1667, 0.4809], ["Si", 0.6667, 0.5, 0.4809], ["Si", 0.8333, 0.8333, 0.4809], ["Si", 0.6667, 1.0, 0.4809], ["Si", 0.8333, 0.3333, 0.4809], ["Si", 0.0, 0.6667, 0.4809], ["Si", 0.0, 0.1667, 0.4809], ["C", 0.1667, 0.6667, 0.4674], ["C", 0.3333, 0.0, 0.4674], ["C", 0.1667, 0.1667, 0.4674], ["C", 0.3333, 0.5, 0.4674], ["C", 0.5, 0.8333, 0.4674], ["C", 0.5, 0.3333, 0.4674], ["C", 0.6667, 0.6667, 0.4674], ["C", 0.8333, 0.0, 0.4674], ["C", 0.6667, 0.1667, 0.4674], ["C", 0.8333, 0.5, 0.4674], ["C", 0.0, 0.8333, 0.4674], ["C", 0.0, 0.3333, 0.4674], ["Si", 0.1667, 0.6667, 0.4268], ["Si", 0.3333, 0.0, 0.4268], ["Si", 0.1667, 0.1667, 0.4268], ["Si", 0.3333, 0.5, 0.4268], ["Si", 0.5, 0.8333, 0.4268], ["Si", 0.5, 0.3333, 0.4268], ["Si", 0.6667, 0.6667, 0.4268], ["Si", 0.8333, 0.0, 0.4268], ["Si", 0.6667, 0.1667, 0.4268], ["Si", 0.8333, 0.5, 0.4268], ["Si", 0.0, 0.8333, 0.4268], ["Si", 0.0, 0.3333, 0.4268], ["C", 1.0, 0.5, 0.4134], ["C", 0.1667, 0.8333, 0.4134], ["C", 0.0, 0.0, 0.4134], ["C", 0.1667, 0.3333, 0.4134], ["C", 0.3333, 0.6667, 0.4134], ["C", 0.3333, 0.1667, 0.4134], ["C", 0.5, 0.5, 0.4134], ["C", 0.6667, 0.8333, 0.4134], ["C", 0.5, 1.0, 0.4134], ["C", 0.6667, 0.3333, 0.4134], ["C", 0.8333, 0.6667, 0.4134], ["C", 0.8333, 0.1667, 0.4134], ["Si", 1.0, 0.5, 0.3726], ["Si", 0.1667, 0.8333, 0.3726], ["Si", 0.0, 0.0, 0.3726], ["Si", 0.1667, 0.3333, 0.3726], ["Si", 0.3333, 0.6667, 0.3726], ["Si", 0.3333, 0.1667, 0.3726], ["Si", 0.5, 0.5, 0.3726], ["Si", 0.6667, 0.8333, 0.3726], ["Si", 0.5, 1.0, 0.3726], ["Si", 0.6667, 0.3333, 0.3726], ["Si", 0.8333, 0.6667, 0.3726], ["Si", 0.8333, 0.1667, 0.3726], ["C", 0.1667, 0.6667, 0.3591], ["C", 0.3333, 0.0, 0.3591], ["C", 0.1667, 0.1667, 0.3591], ["C", 0.3333, 0.5, 0.3591], ["C", 0.5, 0.8333, 0.3591], ["C", 0.5, 0.3333, 0.3591], ["C", 0.6667, 0.6667, 0.3591], ["C", 0.8333, 0.0, 0.3591], ["C", 0.6667, 0.1667, 0.3591], ["C", 0.8333, 0.5, 0.3591], ["C", 0.0, 0.8333, 0.3591], ["C", 0.0, 0.3333, 0.3591], ["H", 0.1667, 0.6667, 0.3361], ["H", 0.3333, 0.0, 0.3361], ["H", 0.1667, 0.1667, 0.3361], ["H", 0.3333, 0.5, 0.3361], ["H", 0.5, 0.8333, 0.3361], ["H", 0.5, 0.3333, 0.3361], ["H", 0.6667, 0.6667, 0.3361], ["H", 0.8333, 0.0, 0.3361], ["H", 0.6667, 0.1667, 0.3361], ["H", 0.8333, 0.5, 0.3361], ["H", 0.0, 0.8333, 0.3361], ["H", 0.0, 0.3333, 0.3361], ["Si", 0.9974, 0.5038, 0.0003], ["Si", 0.1602, 0.8277, 0.9989], ["Si", 0.9945, 0.9952, 0.0029], ["Si", 0.1721, 0.3406, 0.0015], ["Si", 0.3367, 0.6739, 0.0007], ["Si", 0.3253, 0.1712, 0.9997], ["Si", 0.5029, 0.504, 0.0008], ["Si", 0.6639, 0.8293, 0.0005], ["Si", 0.5096, 0.0104, 0.998], ["Si", 0.6615, 0.3319, 0.0007], ["Si", 0.8282, 0.6667, 0.0016], ["Si", 0.8416, 0.1632, 0.9992], ["C", 0.1665, 0.6675, 0.0135], ["C", 0.3326, 0.0021, 0.0093], ["C", 0.1617, 0.1679, 0.0144], ["C", 0.3359, 0.5065, 0.0139], ["C", 0.5011, 0.8406, 0.0129], ["C", 0.4949, 0.3316, 0.0138], ["C", 0.665, 0.6673, 0.0157], ["C", 0.8302, 0.9974, 0.0147], ["C", 0.6742, 0.1702, 0.0127], ["C", 0.8297, 0.4986, 0.0136], ["C", 0.0005, 0.8321, 0.0143], ["C", 0.0014, 0.3367, 0.012], ["Si", 0.1666, 0.6669, 0.0543], ["Si", 0.3333, 0.0003, 0.053], ["Si", 0.1662, 0.1672, 0.0548], ["Si", 0.3341, 0.5017, 0.0545], ["Si", 0.5004, 0.8351, 0.0539], ["Si", 0.499, 0.333, 0.0543], ["Si", 0.6663, 0.6668, 0.055], ["Si", 0.8322, 0.9994, 0.0547], ["Si", 0.6684, 0.1669, 0.0539], ["Si", 0.8323, 0.4994, 0.0543], ["Si", 0.0003, 0.8329, 0.0546], ["Si", 0.9998, 0.3338, 0.0539], ["C", 0.1667, 0.5, 0.0675], ["C", 0.3333, 0.8333, 0.0675], ["C", 0.1667, 1.0, 0.0675], ["C", 0.3333, 0.3333, 0.0675], ["C", 0.5, 0.6667, 0.0675], ["C", 0.5, 0.1667, 0.0675], ["C", 0.6667, 0.5, 0.0675], ["C", 0.8333, 0.8333, 0.0675], ["C", 0.6667, 1.0, 0.0675], ["C", 0.8333, 0.3333, 0.0675], ["C", 0.0, 0.6667, 0.0675], ["C", 0.0, 0.1667, 0.0675], ["Si", 0.1667, 0.5, 0.1083], ["Si", 0.3333, 0.8333, 0.1083], ["Si", 0.1667, 1.0, 0.1083], ["Si", 0.3333, 0.3333, 0.1083], ["Si", 0.5, 0.6667, 0.1083], ["Si", 0.5, 0.1667, 0.1083], ["Si", 0.6667, 0.5, 0.1083], ["Si", 0.8333, 0.8333, 0.1083], ["Si", 0.6667, 1.0, 0.1083], ["Si", 0.8333, 0.3333, 0.1083], ["Si", 0.0, 0.6667, 0.1083], ["Si", 0.0, 0.1667, 0.1083], ["C", 0.1667, 0.6667, 0.1218], ["C", 0.3333, 0.0, 0.1218], ["C", 0.1667, 0.1667, 0.1218], ["C", 0.3333, 0.5, 0.1218], ["C", 0.5, 0.8333, 0.1218], ["C", 0.5, 0.3333, 0.1218], ["C", 0.6667, 0.6667, 0.1218], ["C", 0.8333, 0.0, 0.1218], ["C", 0.6667, 0.1667, 0.1218], ["C", 0.8333, 0.5, 0.1218], ["C", 0.0, 0.8333, 0.1218], ["C", 0.0, 0.3333, 0.1218], ["Si", 0.1667, 0.6667, 0.1624], ["Si", 0.3333, 0.0, 0.1624], ["Si", 0.1667, 0.1667, 0.1624], ["Si", 0.3333, 0.5, 0.1624], ["Si", 0.5, 0.8333, 0.1624], ["Si", 0.5, 0.3333, 0.1624], ["Si", 0.6667, 0.6667, 0.1624], ["Si", 0.8333, 0.0, 0.1624], ["Si", 0.6667, 0.1667, 0.1624], ["Si", 0.8333, 0.5, 0.1624], ["Si", 0.0, 0.8333, 0.1624], ["Si", 0.0, 0.3333, 0.1624], ["C", 1.0, 0.5, 0.1758], ["C", 0.1667, 0.8333, 0.1758], ["C", 0.0, 0.0, 0.1758], ["C", 0.1667, 0.3333, 0.1758], ["C", 0.3333, 0.6667, 0.1758], ["C", 0.3333, 0.1667, 0.1758], ["C", 0.5, 0.5, 0.1758], ["C", 0.6667, 0.8333, 0.1758], ["C", 0.5, 1.0, 0.1758], ["C", 0.6667, 0.3333, 0.1758], ["C", 0.8333, 0.6667, 0.1758], ["C", 0.8333, 0.1667, 0.1758], ["Si", 1.0, 0.5, 0.2165], ["Si", 0.1667, 0.8333, 0.2165], ["Si", 0.0, 0.0, 0.2165], ["Si", 0.1667, 0.3333, 0.2165], ["Si", 0.3333, 0.6667, 0.2165], ["Si", 0.3333, 0.1667, 0.2165], ["Si", 0.5, 0.5, 0.2165], ["Si", 0.6667, 0.8333, 0.2165], ["Si", 0.5, 1.0, 0.2165], ["Si", 0.6667, 0.3333, 0.2165], ["Si", 0.8333, 0.6667, 0.2165], ["Si", 0.8333, 0.1667, 0.2165], ["C", 0.1667, 0.6667, 0.2301], ["C", 0.3333, 0.0, 0.2301], ["C", 0.1667, 0.1667, 0.2301], ["C", 0.3333, 0.5, 0.2301], ["C", 0.5, 0.8333, 0.2301], ["C", 0.5, 0.3333, 0.2301], ["C", 0.6667, 0.6667, 0.2301], ["C", 0.8333, 0.0, 0.2301], ["C", 0.6667, 0.1667, 0.2301], ["C", 0.8333, 0.5, 0.2301], ["C", 0.0, 0.8333, 0.2301], ["C", 0.0, 0.3333, 0.2301], ["H", 0.1667, 0.6667, 0.2531], ["H", 0.3333, 0.0, 0.2531], ["H", 0.1667, 0.1667, 0.2531], ["H", 0.3333, 0.5, 0.2531], ["H", 0.5, 0.8333, 0.2531], ["H", 0.5, 0.3333, 0.2531], ["H", 0.6667, 0.6667, 0.2531], ["H", 0.8333, 0.0, 0.2531], ["H", 0.6667, 0.1667, 0.2531], ["H", 0.8333, 0.5, 0.2531], ["H", 0.0, 0.8333, 0.2531], ["H", 0.0, 0.3333, 0.2531], ["O", 0.1512, 0.9729, 0.8479], ["P", 0.574, 0.1846, 0.943], ["O", 0.5865, 0.7831, 0.8913], ["O", 0.4517, 0.5045, 0.796], ["P", 0.2352, 0.263, 0.9447], ["O", 0.1726, 0.6448, 0.9257], ["O", 0.291, 0.183, 0.9645], ["P", 0.1351, 0.1001, 0.8512], ["O", 0.7091, 0.8293, 0.6257], ["O", 0.1694, 0.0116, 0.6683], ["O", 0.266, 0.5833, 0.785], ["O", 0.7556, 0.1416, 0.7071], ["Ga", 0.6016, 0.4727, 0.788], ["N", 0.4176, 0.0147, 0.7522], ["P", 0.0171, 0.3963, 0.8686], ["N", 0.6174, 0.7096, 0.7244], ["O", 0.6765, 0.6294, 0.9112], ["P", 0.7502, 0.7015, 0.7359], ["O", 0.4369, 0.6872, 0.8285], ["O", 0.0419, 0.4917, 0.6271], ["O", 0.663, 0.933, 0.8387], ["O", 0.9787, 0.9821, 0.9678], ["P", 0.9992, 0.0975, 0.7988], ["P", 0.3302, 0.6823, 0.9322], ["O", 0.6809, 0.4741, 0.8216], ["N", 0.9072, 0.2796, 0.8901], ["O", 0.8443, 0.8505, 0.7537], ["Ga", 0.7597, 0.3738, 0.8338], ["O", 0.6643, 0.3173, 0.6222], ["O", 0.4654, 0.7344, 0.6826], ["N", 0.2324, 0.4777, 0.6678], ["P", 0.9257, 0.0548, 0.9451], ["O", 0.7492, 0.2717, 0.7999], ["O", 0.9535, 0.449, 0.8452], ["O", 0.4569, 0.9252, 0.8107], ["O", 0.8847, 0.8376, 0.6653], ["P", 0.1951, 0.4539, 0.7026], ["O", 0.4936, 0.5279, 0.8715], ["O", 0.1347, 0.1695, 0.8179], ["O", 0.4299, 0.7947, 0.7322], ["O", 0.1676, 0.8685, 0.6244], ["Ga", 0.668, 0.663, 0.9488], ["O", 0.9479, 0.6505, 0.9219], ["O", 0.0839, 0.498, 0.7119], ["O", 0.8918, 0.946, 0.8088], ["O", 0.4869, 0.0018, 0.6923], ["O", 0.6569, 0.8147, 0.9662], ["P", 0.7368, 0.2134, 0.8916], ["Ga", 0.43, 0.5985, 0.6512], ["O", 0.5404, 0.7619, 0.7805], ["P", 0.4126, 0.6237, 0.794], ["O", 0.5182, 0.0451, 0.6247], ["N", 0.1794, 0.4662, 0.8707], ["P", 0.5286, 0.8903, 0.8913], ["P", 0.7578, 0.7407, 0.6466], ["O", 0.4603, 0.4807, 0.624], ["O", 0.197, 0.3538, 0.9659], ["O", 0.6583, 0.2198, 0.6668], ["O", 0.549, 0.0489, 0.9628], ["P", 0.6246, 0.6593, 0.8832], ["O", 0.1567, 0.7996, 0.7032], ["P", 0.17, 0.0082, 0.6367], ["Ga", 0.0226, 0.8506, 0.6943], ["N", 0.7958, 0.161, 0.625], ["P", 0.4789, 0.7021, 0.7136], ["O", 0.3454, 0.6995, 0.9652], ["Ga", 0.824, 0.9128, 0.8462], ["Ga", 0.9416, 0.2939, 0.7151], ["O", 0.3705, 0.5813, 0.9202], ["P", 0.0168, 0.948, 0.7514], ["P", 0.6683, 0.1812, 0.6345], ["O", 0.051, 0.9969, 0.7204], ["O", 0.3312, 0.3348, 0.92], ["O", 0.3075, 0.1428, 0.6239], ["O", 0.4293, 0.8532, 0.8638], ["N", 0.595, 0.2512, 0.7193], ["O", 0.7187, 0.2548, 0.9245], ["O", 0.0357, 0.0091, 0.6229], ["O", 0.1345, 0.7942, 0.9634], ["O", 0.0985, 0.8959, 0.7676], ["P", 0.5057, 0.1822, 0.7472], ["O", 0.5096, 0.5089, 0.9665], ["O", 0.9987, 0.5222, 0.9648], ["P", 0.048, 0.655, 0.9432], ["O", 0.7052, 0.0568, 0.7703], ["O", 0.7106, 0.5806, 0.758], ["O", 0.8766, 0.1486, 0.9639], ["O", 0.8205, 0.6659, 0.9675], ["O", 0.9331, 0.1996, 0.8007], ["O", 0.9818, 0.0667, 0.8627], ["O", 0.4214, 0.8394, 0.9181], ["P", 0.6209, 0.1459, 0.6975], ["N", 0.6476, 0.0442, 0.8938], ["O", 0.4465, 0.1457, 0.9258], ["O", 0.035, 0.0968, 0.7668], ["O", 0.503, 0.2811, 0.7697], ["O", 0.345, 0.5367, 0.7187], ["O", 0.8167, 0.6656, 0.6249], ["O", 0.8978, 0.3051, 0.7547], ["O", 0.854, 0.6971, 0.7142], ["O", 0.121, 0.2942, 0.7125], ["O", 0.6259, 0.6357, 0.6629], ["Ga", 0.5071, 0.9129, 0.7705], ["O", 0.081, 0.1621, 0.9312], ["P", 0.0862, 0.3971, 0.6476], ["P", 0.5001, 0.8521, 0.8329], ["P", 0.8153, 0.2091, 0.7797], ["O", 0.6767, 0.2732, 0.8688], ["O", 0.6315, 0.3118, 0.9658], ["O", 0.2532, 0.2326, 0.8661], ["O", 0.9632, 0.3111, 0.6676], ["Ga", 0.3301, 0.892, 0.7176], ["O", 0.8298, 0.9626, 0.9227], ["Ga", 0.3038, 0.4072, 0.8838], ["O", 0.1331, 0.3189, 0.6244], ["O", 0.747, 0.7321, 0.8614], ["O", 0.3625, 0.6826, 0.6249]]}, "structure_after_r2scan": {"lattice_angstrom": [[9.228, 5.328, 0.0], [-9.228, 5.328, 0.0], [0.0, 0.0, 46.513]], "sites_fractional": [["Si", 0.0089, 0.4969, 0.5912], ["Si", 0.1666, 0.835, 0.5885], ["Si", 0.0047, 0.0018, 0.5876], ["Si", 0.1619, 0.3315, 0.5885], ["Si", 0.3415, 0.6696, 0.5908], ["Si", 0.333, 0.1657, 0.5882], ["Si", 0.4898, 0.4941, 0.59], ["Si", 0.6755, 0.832, 0.5905], ["Si", 0.5033, 0.0044, 0.5886], ["Si", 0.6673, 0.3323, 0.5873], ["Si", 0.8297, 0.6638, 0.5889], ["Si", 0.8274, 0.1642, 0.5893], ["C", 0.1702, 0.6686, 0.5777], ["C", 0.334, 0.9992, 0.5753], ["C", 0.169, 0.169, 0.5749], ["C", 0.3284, 0.499, 0.5752], ["C", 0.508, 0.8377, 0.5772], ["C", 0.4996, 0.3324, 0.576], ["C", 0.6628, 0.6619, 0.5758], ["C", 0.8369, 0.0006, 0.5764], ["C", 0.6655, 0.167, 0.5734], ["C", 0.8391, 0.5005, 0.5776], ["C", 0.9981, 0.8309, 0.5753], ["C", 0.9969, 0.3306, 0.5753], ["Si", 0.1672, 0.6666, 0.5359], ["Si", 0.3339, 0.9999, 0.5349], ["Si", 0.1672, 0.1677, 0.5347], ["Si", 0.3321, 0.4999, 0.5352], ["Si", 0.5021, 0.8342, 0.5358], ["Si", 0.4994, 0.3329, 0.5352], ["Si", 0.6653, 0.6657, 0.5354], ["Si", 0.8338, 0.0001, 0.5354], ["Si", 0.6663, 0.1664, 0.5342], ["Si", 0.8352, 0.5001, 0.5357], ["Si", 0.9992, 0.8325, 0.5349], ["Si", 0.9991, 0.3331, 0.5351], ["C", 0.1667, 0.5, 0.5216], ["C", 0.3333, 0.8333, 0.5216], ["C", 0.1667, 1.0, 0.5216], ["C", 0.3333, 0.3333, 0.5216], ["C", 0.5, 0.6667, 0.5216], ["C", 0.5, 0.1667, 0.5216], ["C", 0.6667, 0.5, 0.5216], ["C", 0.8333, 0.8333, 0.5216], ["C", 0.6667, 1.0, 0.5216], ["C", 0.8333, 0.3333, 0.5216], ["C", 0.0, 0.6667, 0.5216], ["C", 0.0, 0.1667, 0.5216], ["Si", 0.1667, 0.5, 0.4809], ["Si", 0.3333, 0.8333, 0.4809], ["Si", 0.1667, 1.0, 0.4809], ["Si", 0.3333, 0.3333, 0.4809], ["Si", 0.5, 0.6667, 0.4809], ["Si", 0.5, 0.1667, 0.4809], ["Si", 0.6667, 0.5, 0.4809], ["Si", 0.8333, 0.8333, 0.4809], ["Si", 0.6667, 1.0, 0.4809], ["Si", 0.8333, 0.3333, 0.4809], ["Si", 0.0, 0.6667, 0.4809], ["Si", 0.0, 0.1667, 0.4809], ["C", 0.1667, 0.6667, 0.4674], ["C", 0.3333, 0.0, 0.4674], ["C", 0.1667, 0.1667, 0.4674], ["C", 0.3333, 0.5, 0.4674], ["C", 0.5, 0.8333, 0.4674], ["C", 0.5, 0.3333, 0.4674], ["C", 0.6667, 0.6667, 0.4674], ["C", 0.8333, 0.0, 0.4674], ["C", 0.6667, 0.1667, 0.4674], ["C", 0.8333, 0.5, 0.4674], ["C", 0.0, 0.8333, 0.4674], ["C", 0.0, 0.3333, 0.4674], ["Si", 0.1667, 0.6667, 0.4268], ["Si", 0.3333, 0.0, 0.4268], ["Si", 0.1667, 0.1667, 0.4268], ["Si", 0.3333, 0.5, 0.4268], ["Si", 0.5, 0.8333, 0.4268], ["Si", 0.5, 0.3333, 0.4268], ["Si", 0.6667, 0.6667, 0.4268], ["Si", 0.8333, 0.0, 0.4268], ["Si", 0.6667, 0.1667, 0.4268], ["Si", 0.8333, 0.5, 0.4268], ["Si", 0.0, 0.8333, 0.4268], ["Si", 0.0, 0.3333, 0.4268], ["C", 1.0, 0.5, 0.4134], ["C", 0.1667, 0.8333, 0.4134], ["C", 0.0, 0.0, 0.4134], ["C", 0.1667, 0.3333, 0.4134], ["C", 0.3333, 0.6667, 0.4134], ["C", 0.3333, 0.1667, 0.4134], ["C", 0.5, 0.5, 0.4134], ["C", 0.6667, 0.8333, 0.4134], ["C", 0.5, 1.0, 0.4134], ["C", 0.6667, 0.3333, 0.4134], ["C", 0.8333, 0.6667, 0.4134], ["C", 0.8333, 0.1667, 0.4134], ["Si", 1.0, 0.5, 0.3726], ["Si", 0.1667, 0.8333, 0.3726], ["Si", 0.0, 0.0, 0.3726], ["Si", 0.1667, 0.3333, 0.3726], ["Si", 0.3333, 0.6667, 0.3726], ["Si", 0.3333, 0.1667, 0.3726], ["Si", 0.5, 0.5, 0.3726], ["Si", 0.6667, 0.8333, 0.3726], ["Si", 0.5, 1.0, 0.3726], ["Si", 0.6667, 0.3333, 0.3726], ["Si", 0.8333, 0.6667, 0.3726], ["Si", 0.8333, 0.1667, 0.3726], ["C", 0.1667, 0.6667, 0.3591], ["C", 0.3333, 0.0, 0.3591], ["C", 0.1667, 0.1667, 0.3591], ["C", 0.3333, 0.5, 0.3591], ["C", 0.5, 0.8333, 0.3591], ["C", 0.5, 0.3333, 0.3591], ["C", 0.6667, 0.6667, 0.3591], ["C", 0.8333, 0.0, 0.3591], ["C", 0.6667, 0.1667, 0.3591], ["C", 0.8333, 0.5, 0.3591], ["C", 0.0, 0.8333, 0.3591], ["C", 0.0, 0.3333, 0.3591], ["H", 0.1667, 0.6667, 0.3361], ["H", 0.3333, 0.0, 0.3361], ["H", 0.1667, 0.1667, 0.3361], ["H", 0.3333, 0.5, 0.3361], ["H", 0.5, 0.8333, 0.3361], ["H", 0.5, 0.3333, 0.3361], ["H", 0.6667, 0.6667, 0.3361], ["H", 0.8333, 0.0, 0.3361], ["H", 0.6667, 0.1667, 0.3361], ["H", 0.8333, 0.5, 0.3361], ["H", 0.0, 0.8333, 0.3361], ["H", 0.0, 0.3333, 0.3361], ["Si", 0.998, 0.5031, 0.9998], ["Si", 0.1608, 0.8269, 0.9989], ["Si", 0.9945, 0.9938, 0.0028], ["Si", 0.1719, 0.3385, 0.0012], ["Si", 0.3361, 0.672, 0.0004], ["Si", 0.3249, 0.1686, 0.9997], ["Si", 0.5024, 0.5019, 0.0006], ["Si", 0.6633, 0.8273, 0.0002], ["Si", 0.5085, 0.0074, 0.998], ["Si", 0.6614, 0.3297, 0.0], ["Si", 0.8283, 0.6652, 0.0013], ["Si", 0.8412, 0.1616, 0.999], ["C", 0.1666, 0.6663, 0.0135], ["C", 0.3324, 0.0005, 0.0096], ["C", 0.1616, 0.1664, 0.0144], ["C", 0.3355, 0.5048, 0.0137], ["C", 0.5008, 0.8385, 0.0129], ["C", 0.4953, 0.3299, 0.0135], ["C", 0.6649, 0.6657, 0.0156], ["C", 0.8299, 0.9959, 0.0145], ["C", 0.6738, 0.1685, 0.0126], ["C", 0.8297, 0.4967, 0.0132], ["C", 0.0006, 0.831, 0.0142], ["C", 0.0015, 0.3356, 0.0117], ["Si", 0.1665, 0.6666, 0.0541], ["Si", 0.3332, 0.9999, 0.053], ["Si", 0.166, 0.1668, 0.0546], ["Si", 0.3341, 0.5015, 0.0542], ["Si", 0.5004, 0.8347, 0.0538], ["Si", 0.4991, 0.3327, 0.054], ["Si", 0.6663, 0.6665, 0.0548], ["Si", 0.8319, 0.9989, 0.0545], ["Si", 0.6686, 0.1667, 0.0537], ["Si", 0.8322, 0.4989, 0.054], ["Si", 0.0001, 0.8326, 0.0544], ["Si", 0.9998, 0.3337, 0.0537], ["C", 0.1667, 0.5, 0.0675], ["C", 0.3333, 0.8333, 0.0675], ["C", 0.1667, 1.0, 0.0675], ["C", 0.3333, 0.3333, 0.0675], ["C", 0.5, 0.6667, 0.0675], ["C", 0.5, 0.1667, 0.0675], ["C", 0.6667, 0.5, 0.0675], ["C", 0.8333, 0.8333, 0.0675], ["C", 0.6667, 1.0, 0.0675], ["C", 0.8333, 0.3333, 0.0675], ["C", 0.0, 0.6667, 0.0675], ["C", 0.0, 0.1667, 0.0675], ["Si", 0.1667, 0.5, 0.1083], ["Si", 0.3333, 0.8333, 0.1083], ["Si", 0.1667, 1.0, 0.1083], ["Si", 0.3333, 0.3333, 0.1083], ["Si", 0.5, 0.6667, 0.1083], ["Si", 0.5, 0.1667, 0.1083], ["Si", 0.6667, 0.5, 0.1083], ["Si", 0.8333, 0.8333, 0.1083], ["Si", 0.6667, 1.0, 0.1083], ["Si", 0.8333, 0.3333, 0.1083], ["Si", 0.0, 0.6667, 0.1083], ["Si", 0.0, 0.1667, 0.1083], ["C", 0.1667, 0.6667, 0.1218], ["C", 0.3333, 0.0, 0.1218], ["C", 0.1667, 0.1667, 0.1218], ["C", 0.3333, 0.5, 0.1218], ["C", 0.5, 0.8333, 0.1218], ["C", 0.5, 0.3333, 0.1218], ["C", 0.6667, 0.6667, 0.1218], ["C", 0.8333, 0.0, 0.1218], ["C", 0.6667, 0.1667, 0.1218], ["C", 0.8333, 0.5, 0.1218], ["C", 0.0, 0.8333, 0.1218], ["C", 0.0, 0.3333, 0.1218], ["Si", 0.1667, 0.6667, 0.1624], ["Si", 0.3333, 0.0, 0.1624], ["Si", 0.1667, 0.1667, 0.1624], ["Si", 0.3333, 0.5, 0.1624], ["Si", 0.5, 0.8333, 0.1624], ["Si", 0.5, 0.3333, 0.1624], ["Si", 0.6667, 0.6667, 0.1624], ["Si", 0.8333, 0.0, 0.1624], ["Si", 0.6667, 0.1667, 0.1624], ["Si", 0.8333, 0.5, 0.1624], ["Si", 0.0, 0.8333, 0.1624], ["Si", 0.0, 0.3333, 0.1624], ["C", 1.0, 0.5, 0.1758], ["C", 0.1667, 0.8333, 0.1758], ["C", 0.0, 0.0, 0.1758], ["C", 0.1667, 0.3333, 0.1758], ["C", 0.3333, 0.6667, 0.1758], ["C", 0.3333, 0.1667, 0.1758], ["C", 0.5, 0.5, 0.1758], ["C", 0.6667, 0.8333, 0.1758], ["C", 0.5, 1.0, 0.1758], ["C", 0.6667, 0.3333, 0.1758], ["C", 0.8333, 0.6667, 0.1758], ["C", 0.8333, 0.1667, 0.1758], ["Si", 1.0, 0.5, 0.2165], ["Si", 0.1667, 0.8333, 0.2165], ["Si", 0.0, 0.0, 0.2165], ["Si", 0.1667, 0.3333, 0.2165], ["Si", 0.3333, 0.6667, 0.2165], ["Si", 0.3333, 0.1667, 0.2165], ["Si", 0.5, 0.5, 0.2165], ["Si", 0.6667, 0.8333, 0.2165], ["Si", 0.5, 1.0, 0.2165], ["Si", 0.6667, 0.3333, 0.2165], ["Si", 0.8333, 0.6667, 0.2165], ["Si", 0.8333, 0.1667, 0.2165], ["C", 0.1667, 0.6667, 0.2301], ["C", 0.3333, 0.0, 0.2301], ["C", 0.1667, 0.1667, 0.2301], ["C", 0.3333, 0.5, 0.2301], ["C", 0.5, 0.8333, 0.2301], ["C", 0.5, 0.3333, 0.2301], ["C", 0.6667, 0.6667, 0.2301], ["C", 0.8333, 0.0, 0.2301], ["C", 0.6667, 0.1667, 0.2301], ["C", 0.8333, 0.5, 0.2301], ["C", 0.0, 0.8333, 0.2301], ["C", 0.0, 0.3333, 0.2301], ["H", 0.1667, 0.6667, 0.2531], ["H", 0.3333, 0.0, 0.2531], ["H", 0.1667, 0.1667, 0.2531], ["H", 0.3333, 0.5, 0.2531], ["H", 0.5, 0.8333, 0.2531], ["H", 0.5, 0.3333, 0.2531], ["H", 0.6667, 0.6667, 0.2531], ["H", 0.8333, 0.0, 0.2531], ["H", 0.6667, 0.1667, 0.2531], ["H", 0.8333, 0.5, 0.2531], ["H", 0.0, 0.8333, 0.2531], ["H", 0.0, 0.3333, 0.2531], ["O", 0.1372, 0.9383, 0.8516], ["P", 0.5731, 0.1762, 0.9426], ["O", 0.5877, 0.7665, 0.8911], ["O", 0.4543, 0.4788, 0.7971], ["P", 0.235, 0.2569, 0.9447], ["O", 0.1762, 0.6488, 0.9252], ["O", 0.2893, 0.1755, 0.9644], ["P", 0.1284, 0.0702, 0.853], ["O", 0.713, 0.827, 0.6255], ["O", 0.169, 0.0056, 0.6682], ["O", 0.256, 0.5399, 0.7862], ["O", 0.7591, 0.1302, 0.7062], ["Ga", 0.6029, 0.4494, 0.7865], ["N", 0.4167, 0.9894, 0.7513], ["P", 0.0203, 0.3771, 0.8681], ["N", 0.6229, 0.701, 0.7227], ["O", 0.6709, 0.61, 0.9123], ["P", 0.7478, 0.6777, 0.7342], ["O", 0.4319, 0.6605, 0.8283], ["O", 0.0432, 0.4889, 0.6266], ["O", 0.6612, 0.9035, 0.8369], ["O", 0.9786, 0.9791, 0.9676], ["P", 0.9998, 0.0603, 0.7997], ["P", 0.3312, 0.6784, 0.932], ["O", 0.6993, 0.4612, 0.8184], ["N", 0.9097, 0.2688, 0.8905], ["O", 0.8455, 0.818, 0.7541], ["Ga", 0.7662, 0.3542, 0.8324], ["O", 0.6639, 0.3124, 0.6226], ["O", 0.4639, 0.7199, 0.682], ["N", 0.2296, 0.4681, 0.6671], ["P", 0.9257, 0.0515, 0.945], ["O", 0.7488, 0.2341, 0.8011], ["O", 0.9583, 0.4245, 0.8436], ["O", 0.453, 0.8978, 0.8101], ["O", 0.8858, 0.8301, 0.665], ["P", 0.1957, 0.4348, 0.7019], ["O", 0.4923, 0.5077, 0.8719], ["O", 0.1344, 0.1342, 0.8191], ["O", 0.4223, 0.768, 0.7317], ["O", 0.1669, 0.8655, 0.624], ["Ga", 0.6671, 0.6588, 0.949], ["O", 0.9524, 0.6552, 0.9217], ["O", 0.0886, 0.4794, 0.7136], ["O", 0.8928, 0.9084, 0.8095], ["O", 0.4912, 0.9827, 0.692], ["O", 0.655, 0.8104, 0.9659], ["P", 0.7386, 0.2002, 0.8909], ["Ga", 0.4268, 0.5879, 0.6507], ["O", 0.5269, 0.7279, 0.7794], ["P", 0.4058, 0.5911, 0.7945], ["O", 0.5166, 0.0408, 0.6243], ["N", 0.1823, 0.4436, 0.8699], ["P", 0.5326, 0.8761, 0.8904], ["P", 0.7588, 0.7355, 0.6462], ["O", 0.4561, 0.4717, 0.6235], ["O", 0.1978, 0.3489, 0.9657], ["O", 0.6531, 0.2066, 0.667], ["O", 0.5456, 0.0413, 0.9628], ["P", 0.6221, 0.6389, 0.8839], ["O", 0.1616, 0.7839, 0.6989], ["P", 0.1696, 0.0044, 0.6367], ["Ga", 0.0233, 0.8334, 0.6931], ["N", 0.7938, 0.1562, 0.6246], ["P", 0.4786, 0.6832, 0.7128], ["O", 0.3444, 0.6982, 0.965], ["Ga", 0.8216, 0.8855, 0.8465], ["Ga", 0.9435, 0.2767, 0.7159], ["O", 0.3661, 0.5727, 0.9207], ["P", 0.0179, 0.9122, 0.7514], ["P", 0.6663, 0.175, 0.6347], ["O", 0.0522, 0.9711, 0.721], ["O", 0.3328, 0.3264, 0.9203], ["O", 0.3065, 0.1392, 0.6238], ["O", 0.4301, 0.8319, 0.8632], ["N", 0.5895, 0.2297, 0.7194], ["O", 0.7157, 0.2357, 0.924], ["O", 0.036, 0.0061, 0.6228], ["O", 0.137, 0.7953, 0.9633], ["O", 0.0975, 0.8511, 0.7653], ["P", 0.503, 0.1574, 0.7474], ["O", 0.5093, 0.5048, 0.9664], ["O", 0.0019, 0.5234, 0.9643], ["P", 0.0514, 0.6574, 0.943], ["O", 0.702, 0.0233, 0.7699], ["O", 0.6946, 0.5461, 0.754], ["O", 0.8777, 0.1464, 0.9637], ["O", 0.8207, 0.6637, 0.9673], ["O", 0.9315, 0.16, 0.8005], ["O", 0.9753, 0.0449, 0.8628], ["O", 0.429, 0.8339, 0.9176], ["P", 0.6207, 0.1294, 0.6975], ["N", 0.6522, 0.0307, 0.8903], ["O", 0.4465, 0.1398, 0.9253], ["O", 0.0431, 0.0597, 0.7682], ["O", 0.5041, 0.2542, 0.7708], ["O", 0.35, 0.5136, 0.7166], ["O", 0.8174, 0.6613, 0.6243], ["O", 0.8994, 0.2718, 0.7557], ["O", 0.8523, 0.6757, 0.7122], ["O", 0.12, 0.2728, 0.7101], ["O", 0.6256, 0.6277, 0.6616], ["Ga", 0.501, 0.884, 0.7699], ["O", 0.0811, 0.1574, 0.9309], ["P", 0.0828, 0.391, 0.6471], ["P", 0.4978, 0.8258, 0.8323], ["P", 0.8136, 0.1731, 0.7802], ["O", 0.6824, 0.2654, 0.8685], ["O", 0.633, 0.3058, 0.9649], ["O", 0.249, 0.2033, 0.8674], ["O", 0.9602, 0.3067, 0.6671], ["Ga", 0.3292, 0.8702, 0.7163], ["O", 0.829, 0.9581, 0.9229], ["Ga", 0.3027, 0.3823, 0.8829], ["O", 0.1291, 0.3127, 0.6238], ["O", 0.7451, 0.7066, 0.8622], ["O", 0.3647, 0.6778, 0.6246]]}, "definitions": "The barrier for holes is the channel's valence edge less the insulator's, and that for electrons is the insulator's conduction edge less the channel's. By our own rule, the glass's valence edge passes over one filled level for every 20 anions, which in oxides usually puts it 0.2 to 0.7 eV under the highest, and with nitrogen can put it further. Its conduction edge passes over up to as many empty levels that are spread over fewer than ten atoms.", "run_times": ["r²SCAN and HSE06 on the channel's crystal (8 atoms): 8 s on 16 vCPUs (Intel Xeon).", "melt, quench and vibrations of the glass with PET-MAD, 6 runs (115 atoms): 1,122 to 2,436 s each on 4 vCPUs (AMD EPYC, Intel Xeon).", "r²SCAN relaxation of the glass in the DFT code, 6 runs (115 atoms): 440 to 986 s each on 16 vCPUs (Intel Xeon).", "levels of the glass in the DFT code, once with HSE06 and twice with dielectric-dependent PBE0, 6 runs (115 atoms): 444 to 763 s each on 16 vCPUs (Intel Xeon).", "melt and quench of the insulator on the channel with PET-MAD, 10 runs (285 atoms): 775 to 1,311 s each on 16 vCPUs (AMD EPYC, Intel Xeon).", "r²SCAN relaxation of the stack in the DFT code, 10 runs (381 atoms): 299 to 1,140 s each on 16 vCPUs (Intel Xeon)."]}